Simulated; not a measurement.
{"formula": "Sr2Co2O5", "space_group": "P4/mmm", "property": "altermagnetism and spin splitting", "method": {"name": "r²SCAN+U (U = 2.3 eV on Co)", "program": "dft", "known_error": "Its classing of a given order agreed with a second analysis for all 137 antiferromagnets in our tests, so it is as sure as the calculated order and structure."}, "notes": ["These values belong to the calculated collinear order, which may well not be the real one, and another order would have others.", "The remaining notes are on the crystal's structure and ground state.", "In our tests on oxides, the gap in r²SCAN with a U missed measured ones by 0.5 eV on average, and was about as often too wide as too narrow.", "r²SCAN+U can choose the wrong magnetic order, or give one to a crystal that really has none."], "caution": "The crystal's structure or ground state is in some doubt; see the notes after the results.", "values": {"is_altermagnet": false, "largest_spin_moment_within_a_sphere_μB": 2.82}, "measured": ["Measured on SrCoO2.5 (Ima2): ordered moment 3.12 μB (for Co, give or take 0.13, the larger of two, on the octahedral site, at 10 K, by neutron diffraction, on a powder)."], "structure": {"cell": {"a": 5.57, "c": 3.619}, "sites": [["Sr", "2e", 0, 0.5, 0.5], ["Co", "1a", 0, 0, 0], ["Co", "1c", 0.5, 0.5, 0], ["O", "1b", 0, 0, 0.5], ["O", "4j", 0.2667, 0.2667, 0]], "relaxed_in": "r²SCAN+U (U = 2.3 eV on Co)", "starting_structure": "a calculated one from the Materials Project"}, "ground_state": {"method": "r²SCAN+U", "program": "dft", "energy_above_hull_meV_per_atom": 32, "magnetic_order": "antiferromagnetic", "kind_of_order_is_decided_in_this_method": false}, "notes_on_the_results": {"notes": ["In the calculated order, spins are opposed in all of the Co1–Co1 pairs at 3.62 Å and in all of the Co2–Co2 pairs at 3.62 Å. An element's sites are numbered as they come in the structure. The real crystal's pattern can be another.", "It isn't an altermagnet, since a translation takes one spin's atoms to the other's, which makes the two spins' bands the same at every k-point. None of the orders that were searched is one.", "The remaining notes are on the crystal's structure and ground state.", "Another structure of this formula, one from the Materials Project in space group Pnma, lies 31 meV per atom below the crystal."]}}